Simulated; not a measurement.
{"formula": "La4ZnSn3", "space_group": "Pmm2", "property": "plasma frequency and Fermi velocity", "method": {"name": "r²SCAN", "program": "The DFT code and BoltzTraP2 26.3.1", "known_error": "In our tests on 28 metals, its plasma frequencies missed the measured ones by 13% in the median and were mostly too high, most of all in the magnets Fe and FeSn, at 1.7 and 2.6 times the measured."}, "notes": ["BoltzTraP2 interpolated the bands from 1440 irreducible k-points. The sums over the Fermi surface are at 300 K, without spin–orbit coupling. The plasma frequency is Drude's, unscreened. All electrons are taken to have one mean free path λ, which isn't calculated. Correlations that make electrons heavier are left out.", "These are the figures of the magnetic order that is given, and can change much with that order.", "The remaining notes are on the crystal's structure and ground state.", "r²SCAN can give a metal moments that are too large, or that the real one lacks, and can choose the wrong order."], "structure": {"cell": {"a": 4.469, "b": 4.687, "c": 12.009}, "sites": [["La", "1a", 0, 0, 0], ["La", "1b", 0, 0.5, 0.4916], ["La", "1c", 0.5, 0, 0.7118], ["La", "1d", 0.5, 0.5, 0.2174], ["Zn", "1a", 0, 0, 0.2791], ["Sn", "1b", 0, 0.5, 0.7712], ["Sn", "1c", 0.5, 0, 0.4263], ["Sn", "1d", 0.5, 0.5, 0.938]], "relaxed_in": "r²SCAN", "starting_structure": "a calculated one from the Alexandria database"}, "values": {"plasma_frequency_eV": 1.88, "rms_fermi_velocity_1e5_m_per_s": 2.83, "resistivity_times_mean_free_path_1e-16_ohm_m2": 42.8, "lowest_plasma_frequency_eV": 0.47, "highest_plasma_frequency_eV": 2.85, "resistivity_times_mean_free_path_along_best_axis_1e-16_ohm_m2": 19.8, "resistivity_times_mean_free_path_along_worst_axis_1e-16_ohm_m2": 467}, "ground_state": {"method": "r²SCAN", "program": "dft", "energy_above_hull_meV_per_atom": 77, "magnetic_order": "antiferromagnetic"}, "notes_on_the_results": {"notes": ["The plasma frequency is 2.85 eV along a, 1.52 along b and 0.47 along c, with a root mean square of 1.88. On their own k-mesh, these sums have 0.53 states per eV and atom at the Fermi level.", "The resistivity times λ is 19.8 × 10⁻¹⁶ Ω m² along a, 57.3 along b and 467 along c, with a harmonic mean of 42.8."]}, "run_times": {"this_property": ["r²SCAN single point with band energies, 10 runs (16 atoms, 168 k-points, spin-polarised): from 1.7 min (bands at 45 k-points) to 6.8 min (bands at 320 k-points) on 16 vCPUs (AMD EPYC), summing to 48 min.", "BoltzTraP2, band interpolation and Boltzmann transport, 5 runs (16 atoms, 22 bands): from 4 s (45 irreducible k-points) to 19 s (1,440 irreducible k-points) on 4 vCPUs (AMD EPYC), summing to 38 s.", "Together these used 13 vCPU-hours."]}}